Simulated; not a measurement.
{"formula": "FeAu2", "space_group": "I4/mmm", "property": "Bader charges", "method": {"name": "r²SCAN, with Bader's analysis of the density", "program": "our DFT code", "known_error": "In our tests on over 100 crystals, our DFT code's and VASP's mean charges of an element differed by 0.01 e in the median, and by about 0.3 e at most, in perchlorates, where our DFT code's match a calculation with all the electrons."}, "notes": ["A Bader charge is not an oxidation state: in a salt it's usually smaller, and in an alloy it also counts how the atoms share the space.", "Our own script averages the atoms' charges, and gives any maximum of the density on a bond between two like atoms of a non-metal or metalloid to those atoms.", "Electrons between the atoms, as in an electride, count as an atom's unless the density has a maximum there.", "The values leave out spin–orbit coupling.", "The remaining notes are on the crystal's structure and ground state.", "r²SCAN puts the magnetic metals Cr, Fe and Co too low in energy beside many of their compounds, so one that has been made can seem unstable, most of all where that element is among its competing phases.", "r²SCAN can give a metal moments that are too large, or that the real one lacks, and can choose the wrong order."], "structure": {"cell": {"a": 2.839, "c": 11.892}, "sites": [["Fe", "2a", 0, 0, 0], ["Au", "4e", 0, 0, 0.3443]], "relaxed_in": "r²SCAN", "starting_structure": "a calculated one from the Alexandria database"}, "values": {"mean_charges_e": {"Fe": 0.77, "Au": -0.38}, "mean_basin_volumes_Å3": {"Fe": 10.9, "Au": 18.5}}, "ground_state": {"method": "r²SCAN", "program": "our DFT code", "energy_above_hull_meV_per_atom": 51, "magnetic_order": "antiferromagnetic"}, "run_times": {"this_property": ["Our DFT code, r²SCAN single point with Bader charges (6 atoms, 2,304 k-points, spin-polarised): 43 s on 16 vCPUs (AMD EPYC)."]}}